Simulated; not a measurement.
{"formula": "Lu2O3", "space_group": "Ia-3", "property": "the elastic constants, and the bulk, shear and Young's moduli", "method": {"name": "small strains, starting from the crystal as relaxed in SCAN", "program": "VASP 6.6.1", "run_in": "SCAN", "as_run": ["VASP strained the relaxed crystal, in SCAN."], "in_general": "The cell is strained slightly along each independent direction, its atoms are relaxed, and the elastic constants are read from the stresses, in the ground state's own method and magnetic order. The moduli are Hill's means for a dense polycrystal at 0 K. They say how a perfect crystal gives at first, and nothing of when it yields or breaks. Our DFT code, VASP or ABINIT gives the forces and stresses, and our own scripts fit the constants to them. Outside our DFT code they also relax the atoms, and they correct VASP's stress for its cutoff."}, "notes": ["VASP strained the relaxed crystal, in SCAN."], "values": {"bulk_modulus_in_GPa": 169, "shear_modulus_in_GPa": 76, "Young's_modulus_in_GPa": 197}, "structure": {"cell": {"a": 10.345}, "sites": [["Lu", "8a", 0, 0, 0], ["Lu", "24d", 0.283, 0, 0.25], ["O", "48e", 0.0975, 0.142, 0.6297]], "relaxed_in": "SCAN", "starting_structure": "a published one from the Crystallography Open Database, whose coordinates are uncertain"}, "notes_on_the_results": {"notes": ["Elastic constants in GPa (atoms relaxed under strains of about 1%): C₁₁ = 255, C₁₂ = 127, C₄₄ = 84.3.", "A polycrystal, by Hill's mean: bulk modulus 169 GPa, shear modulus 75.5 GPa, Young's modulus 197 GPa, Poisson's ratio 0.31."]}, "run_times": {"this_calculation": ["The learned potential PET-OMat, finite-difference Hessian to precondition DFT's relaxation, 3 runs (40 atoms): 10 to 14 s each on 4 vCPUs (AMD EPYC), summing to 38 s.", "VASP, SCAN relaxation in a fixed cell for the elastic constants, 2 runs (40 atoms, 32 k-points, 4 steps): 49 to 52 min each on 32 vCPUs.", "VASP, SCAN relaxation in a fixed cell for the elastic constants (40 atoms, 32 k-points, 1 step): 21 min on 16 vCPUs (AMD EPYC).", "Together these used 60 vCPU-hours."]}}